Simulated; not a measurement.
{"material": "amorphous Sb₂₇P₇Te₆₆", "family": "selector and phase-change alloys", "design": {"base": "Te", "second": "P", "second_percent": 7, "third": "Sb", "third_percent": 27, "fourth": null, "fourth_percent": 0}, "nominal_atomic_percent": {"P": 7.0, "Sb": 27.0, "Te": 66.0}, "method": "One cell of this glass, which learned potentials quenched from the melt and DFT then relaxed. One cell's values scatter about the glass's. The melts were cooled under a load, which was chosen to bring six trial glasses near their measured densities. So fast a quench leaves more disorder than a real glass has, and the composition may really crystallise or unmix. VASP then calculated the cells in r²SCAN+rVV10 at one k-point, without spin. A cell counts as relaxed if no force is over 0.15 eV/Å. A learned potential proposes how the ions follow a strain or a field, and directions in which it slides are pinned. That can leave one cell's modulus a fifth too high. The moduli are Voigt's averages, an upper bound. Neighbours are counted within 0.4 Å of the sum of their covalent radii but not across four-membered rings, and their means are over the atoms. The mean bond length averages each kind of bond's median. The formation energy is from the elements' crystals and molecules, whose runs had their own cutoff and k-meshes, with no correction. The electrons' responses are plain r²SCAN's. The spectrum is of independent electrons on a finer mesh, with the empty bands raised by HSE06's shift. Tauc's line is fitted where α is 100,000 to 400,000 per cm. The index is at 1550 nm, from that spectrum alone. The index leaves out the defects' absorption, below the Tauc gap or under 0.25 eV in r²SCAN. A nearly gapless cell's index can be a fifth from the others'.", "check_against_measurements": {"summary": "Against measurements on chalcogenide films and glasses, this method's mean error, and its root-mean-square error in a change, were: density 3% low and 4% (32 cases, and 1 with no value); Young's modulus 14% low and 20% (32 cases); index 7% high and 11% (18 cases); dielectric constant κ 4% high and 24% (8 cases, and 2 with no value); Tauc gap 22% low and 29% (27 cases). Over amorphous materials of all sorts, they were 1% high and 2% for 50 bond lengths, and 1% high and 13% for 53 coordination numbers. Between like materials the Tauc gap did no better than predicting no change. There were too few cases to judge dielectric constant κ. No formation energy or thermal conductivity was compared.", "properties": {"density": {"bar": "met", "least_change_taken_as_resolved": "10%"}, "Young's modulus": {"bar": "missed, with an error in a change of 20%, against a bar of 13% and 44% for predicting no change", "least_change_taken_as_resolved": "22%"}, "refractive index": {"bar": "missed, with an error in a change of 11%, against a bar of 3.5% and 22% for predicting no change", "least_change_taken_as_resolved": "13%"}, "mean bond length": {"bar": "missed, with an error in a change of 2.7% among films, against a bar of 2% and 22% for predicting no change", "least_change_taken_as_resolved": "4%"}, "mean coordination number": {"bar": "missed, with an error in a change of 13% (15% among films), against a bar of 10% and 69% for predicting no change", "least_change_taken_as_resolved": "17%"}}, "failed": {"Tauc gap, between like materials": "an error in a change of 29%, against a bar of 9% and 24% for predicting no change"}}, "atoms_in_the_cell": {"P": 7, "Sb": 27, "Te": 66}, "density_g_per_cm3": 5.68, "youngs_modulus_gpa": 22.518, "mean_coordination": 2.58, "mean_bond_length_angstrom": 2.841, "formation_energy_ev_per_atom": 0.049, "static_dielectric_constant": 43.738, "refractive_index": 5.156, "tauc_gap_ev": 0.588, "bulk_modulus_gpa": 17.224, "shear_modulus_gpa": 8.782, "electronic_dielectric_constant": 21.278, "hse06_gap_between_levels_at_gamma_ev": 0.727, "failures": [], "structure_from_the_learned_potential": {"cubic_cell_side_angstrom": 14.937, "positions_angstrom": {"P": [[13.119, 2.732, 1.473], [11.601, 10.236, 5.758], [14.84, 1.799, 2.479], [12.054, 3.609, 3.171], [1.118, 0.969, 0.864], [12.207, 12.279, 5.098], [10.565, 13.462, 6.1]], "Sb": [[9.778, 14.342, 13.376], [4.47, 13.802, 0.17], [3.04, 0.141, 2.36], [8.934, 2.441, 11.112], [8.267, 6.64, 12.111], [1.498, 8.118, 2.607], [7.293, 6.897, 4.181], [11.532, 7.996, 9.879], [2.34, 2.833, 14.452], [0.728, 6.042, 11.477], [12.534, 8.381, 2.311], [4.557, 12.371, 4.494], [10.783, 12.295, 2.213], [1.547, 2.309, 4.764], [4.983, 8.372, 0.57], [6.105, 1.169, 14.504], [0.134, 8.098, 7.7], [5.245, 10.549, 8.023], [8.308, 0.753, 7.408], [3.361, 12.234, 11.763], [2.035, 5.17, 7.583], [2.249, 0.54, 8.256], [14.67, 10.322, 11.226], [10.327, 3.124, 0.025], [14.168, 4.888, 0.457], [8.19, 5.277, 8.311], [13.67, 14.601, 3.388]], "Te": [[4.561, 6.465, 3.227], [6.639, 10.868, 5.554], [1.643, 10.776, 13.539], [10.385, 6.658, 5.032], [9.066, 7.408, 0.841], [3.371, 10.279, 1.954], [1.333, 14.372, 5.782], [1.808, 8.312, 9.991], [1.408, 12.569, 9.606], [6.202, 12.658, 2.216], [14.821, 3.312, 13.085], [4.613, 6.935, 7.426], [14.641, 1.569, 8.875], [3.392, 0.953, 12.73], [8.536, 2.877, 4.976], [4.719, 5.054, 13.321], [7.262, 9.318, 1.926], [9.181, 7.969, 7.501], [10.878, 10.081, 13.691], [13.134, 10.101, 8.556], [4.473, 2.847, 2.298], [8.94, 11.873, 14.925], [14.4, 9.247, 4.276], [9.849, 11.355, 7.344], [1.354, 4.965, 3.432], [13.383, 6.052, 8.722], [14.552, 3.357, 6.749], [14.89, 14.231, 11.634], [7.939, 3.954, 13.61], [3.625, 8.252, 5.182], [13.093, 8.192, 12.342], [10.172, 5.146, 10.608], [14.917, 8.109, 0.232], [6.741, 2.511, 8.985], [7.204, 14.83, 12.187], [8.957, 13.701, 4.213], [5.381, 14.798, 5.999], [10.202, 9.496, 3.8], [7.84, 8.843, 9.997], [11.889, 1.671, 4.72], [6.369, 1.202, 3.557], [8.657, 0.526, 0.868], [5.359, 13.28, 8.776], [8.357, 13.401, 9.296], [3.543, 2.855, 6.855], [2.548, 4.285, 10.181], [14.03, 12.579, 6.833], [6.162, 10.147, 13.49], [6.519, 4.706, 5.878], [11.664, 5.671, 14.376], [11.445, 1.853, 12.719], [2.491, 6.702, 13.747], [2.576, 10.899, 7.174], [1.06, 12.713, 2.452], [13.61, 5.461, 4.095], [9.841, 10.537, 10.989], [4.494, 9.685, 11.318], [0.774, 13.32, 14.628], [11.168, 14.096, 10.064], [12.957, 10.783, 0.922], [12.142, 14.479, 1.019], [10.755, 1.637, 8.747], [10.417, 4.289, 6.74], [7.84, 5.179, 1.985], [12.838, 12.409, 12.31], [5.843, 5.825, 10.864]]}}, "structure_relaxed_by_dft": {"cubic_cell_side_angstrom": 15.164, "positions_angstrom": {"P": [[13.319, 2.602, 1.398], [11.956, 10.497, 5.816], [15.079, 1.722, 2.389], [12.307, 3.513, 3.101], [1.028, 0.809, 0.721], [12.451, 12.562, 5.127], [10.751, 13.659, 6.116]], "Sb": [[9.818, 14.655, 14.001], [4.556, 13.894, 0.115], [2.899, 15.019, 2.211], [9.012, 2.612, 11.628], [8.22, 6.924, 12.411], [1.556, 8.28, 2.568], [7.41, 7.053, 4.462], [11.68, 8.124, 10.012], [2.323, 2.661, 14.578], [0.713, 5.961, 11.815], [12.835, 8.5, 2.335], [4.647, 12.618, 4.516], [10.853, 12.385, 2.117], [1.652, 2.453, 4.652], [5.156, 8.524, 0.589], [6.004, 1.204, 14.729], [15.107, 8.152, 7.845], [5.419, 10.71, 8.117], [8.424, 0.715, 7.871], [3.584, 12.208, 11.908], [1.974, 5.209, 7.601], [2.269, 0.38, 7.98], [14.869, 10.529, 11.302], [10.513, 3.353, 0.116], [14.458, 4.858, 0.685], [8.376, 5.454, 8.59], [13.85, 14.779, 3.323]], "Te": [[4.748, 6.705, 3.427], [6.814, 11.288, 5.682], [1.674, 10.853, 13.613], [10.721, 6.901, 5.411], [9.212, 7.55, 1.022], [3.396, 10.378, 1.865], [1.207, 14.462, 5.489], [1.564, 8.569, 10.208], [1.628, 12.779, 9.779], [6.293, 12.922, 2.231], [15.064, 3.386, 13.27], [4.44, 7.05, 7.595], [14.971, 1.429, 8.79], [3.343, 0.815, 12.755], [8.764, 2.988, 5.364], [4.677, 4.916, 13.32], [7.42, 9.434, 2.049], [9.252, 8.134, 7.687], [11.132, 10.247, 13.753], [13.321, 10.261, 8.704], [4.245, 2.732, 2.545], [8.989, 12.008, 15.062], [14.756, 9.539, 4.194], [10.099, 11.465, 7.312], [1.631, 5.207, 3.941], [13.545, 6.095, 8.929], [14.76, 3.256, 6.663], [0.315, 14.736, 11.756], [8.083, 4.207, 14.025], [3.691, 8.477, 5.348], [13.233, 8.424, 12.526], [10.294, 5.539, 11.002], [0.003, 8.037, 0.224], [6.872, 2.577, 9.282], [7.373, 0.105, 12.45], [9.233, 14.071, 4.221], [5.353, 15.099, 5.948], [10.544, 9.573, 3.947], [7.859, 9.044, 10.241], [12.057, 1.69, 4.687], [6.341, 1.373, 3.779], [8.522, 0.774, 0.991], [5.564, 13.35, 9.204], [8.362, 13.441, 9.561], [3.526, 2.885, 6.937], [2.482, 4.395, 10.285], [14.424, 12.729, 6.746], [6.165, 10.202, 13.575], [6.715, 4.777, 6.13], [12.013, 5.804, 14.808], [11.538, 1.969, 13.02], [2.61, 6.648, 13.942], [2.777, 11.232, 7.335], [0.87, 12.763, 2.237], [13.955, 5.433, 3.853], [10.029, 10.594, 11.053], [4.427, 9.539, 11.49], [0.622, 13.3, 14.589], [11.68, 13.912, 9.514], [13.035, 10.868, 0.815], [12.18, 14.643, 0.972], [10.872, 1.469, 9.288], [10.599, 4.392, 7.071], [8.065, 5.337, 2.286], [12.918, 13.468, 11.947], [5.908, 6.001, 11.04]]}}, "run_times": ["melt and quench on a learned NEP in LAMMPS, and an anneal on PET-MAD-S 1.6, 6 runs (100 atoms): 1,023 to 1,690 s each on 4 vCPUs (AMD EPYC).", "r²SCAN+rVV10 relaxation in VASP, 6 runs (100 atoms): 760 to 2,750 s each on 16 vCPUs (AMD EPYC, Intel Xeon).", "r²SCAN response to a field in VASP, with no result, 2 runs: 111 to 16,643 s each on 16 vCPUs (AMD EPYC).", "r²SCAN+rVV10 elastic constants in VASP, 6 runs (100 atoms): 878 to 1,295 s each on 16 vCPUs (AMD EPYC, Intel Xeon).", "HSE06 levels in VASP, 4 runs (100 atoms): 221 to 290 s each on 16 vCPUs (AMD EPYC).", "r²SCAN optical spectrum in VASP, 4 runs (100 atoms): 658 to 784 s each on 16 vCPUs (AMD EPYC, Intel Xeon).", "r²SCAN response to a field in VASP, 2 runs (100 atoms): 2,379 to 8,202 s each on 16 vCPUs (AMD EPYC, Intel Xeon).", "r²SCAN+rVV10 force constants in VASP, 2 runs (100 atoms): 612 to 709 s each on 16 vCPUs (Intel Xeon)."]}